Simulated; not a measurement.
{"formula": "VCrRh6", "space_group": "P-6m2", "property": "plasma frequency and Fermi velocity", "method": {"name": "r²SCAN", "program": "The DFT code and BoltzTraP2 26.3.1", "known_error": "In our tests on 28 metals, its plasma frequencies missed the measured ones by 13% in the median and were mostly too high, most of all in the magnets Fe and FeSn, at 1.7 and 2.6 times the measured."}, "notes": ["BoltzTraP2 interpolated the bands from 95 irreducible k-points. The sums over the Fermi surface are at 300 K, without spin–orbit coupling. The plasma frequency is Drude's, unscreened. All electrons are taken to have one mean free path λ, which isn't calculated. Correlations that make electrons heavier are left out.", "These are the figures of the magnetic order that is given, and can change much with that order.", "The remaining notes are on the crystal's structure and ground state.", "r²SCAN puts the magnetic metals Cr, Fe and Co too low in energy beside many of their compounds, so one that has been made can seem unstable, most of all where that element is among its competing phases.", "r²SCAN can give a metal moments that are too large, or that the real one lacks, and can choose the wrong order."], "values": {"plasma_frequency_eV": 4.42, "rms_fermi_velocity_1e5_m_per_s": 3.6, "resistivity_times_mean_free_path_1e-16_ohm_m2": 9.56, "lowest_plasma_frequency_eV": 3.81, "highest_plasma_frequency_eV": 4.7, "resistivity_times_mean_free_path_along_best_axis_1e-16_ohm_m2": 8.66, "resistivity_times_mean_free_path_along_worst_axis_1e-16_ohm_m2": 12.1}, "structure": {"cell": {"a": 5.387, "c": 4.28}, "sites": [["V", "1a", 0, 0, 0], ["Cr", "1d", "1/3", "2/3", 0.5], ["Rh", "3j", 0.4981, 0.5019, 0], ["Rh", "3k", 0.8338, 0.1662, 0.5]], "relaxed_in": "r²SCAN", "starting_structure": "a calculated one from the Open Quantum Materials Database"}, "ground_state": {"method": "r²SCAN", "program": "dft", "energy_above_hull_meV_per_atom": 12, "magnetic_order": "antiferromagnetic"}, "notes_on_the_results": {"notes": ["The plasma frequency is 4.70 eV in the ab plane and 3.81 along c, with a root mean square of 4.42. On their own k-mesh, these sums have 0.78 states per eV and atom at the Fermi level.", "The resistivity times λ is 8.66 × 10⁻¹⁶ Ω m² in the ab plane and 12.1 along c, with a harmonic mean of 9.56."]}, "run_times": {"this_property": ["r²SCAN single point with band energies, 3 runs (16 atoms, 486 k-points, spin-polarised): from 34 s (bands at 48 k-points) to 1.7 min (bands at 320 k-points) on 16 vCPUs (AMD EPYC), summing to 3.0 min.", "BoltzTraP2, band interpolation and Boltzmann transport, 2 runs (16 atoms): 7 s (34 bands, 48 irreducible k-points) and 10 s (36 bands, 95 irreducible k-points) on 4 vCPUs (Intel Xeon).", "Together these used 50 vCPU-minutes."]}}